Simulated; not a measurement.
{"formula": "CaRh4As3", "space_group": "P4/mmm", "property": "plasma frequency and Fermi velocity", "method": {"name": "r²SCAN", "program": "The DFT code and BoltzTraP2 26.3.1", "known_error": "In our tests on 28 metals, its plasma frequencies missed the measured ones by 13% in the median and were mostly too high, most of all in the magnets Fe and FeSn, at 1.7 and 2.6 times the measured."}, "notes": ["BoltzTraP2 interpolated the bands from 369 irreducible k-points. The sums over the Fermi surface are at 300 K, without spin–orbit coupling. The plasma frequency is Drude's, unscreened. All electrons are taken to have one mean free path λ, which isn't calculated. Correlations that make electrons heavier are left out."], "values": {"plasma_frequency_eV": 3.07, "rms_fermi_velocity_1e5_m_per_s": 3.82, "resistivity_times_mean_free_path_1e-16_ohm_m2": 22.7, "lowest_plasma_frequency_eV": 2.84, "highest_plasma_frequency_eV": 3.18, "resistivity_times_mean_free_path_along_best_axis_1e-16_ohm_m2": 20.7, "resistivity_times_mean_free_path_along_worst_axis_1e-16_ohm_m2": 28.4}, "structure": {"cell": {"a": 4.084, "c": 8.094}, "sites": [["Ca", "1a", 0, 0, 0], ["Rh", "4i", 0, 0.5, 0.3215], ["As", "1b", 0, 0, 0.5], ["As", "2h", 0.5, 0.5, 0.1609]], "relaxed_in": "r²SCAN", "starting_structure": "a calculated one from the Alexandria database"}, "ground_state": {"method": "r²SCAN", "program": "dft", "energy_above_hull_meV_per_atom": 38, "magnetic_order": "none"}, "notes_on_the_results": {"notes": ["The plasma frequency is 3.18 eV in the ab plane and 2.84 along c, with a root mean square of 3.07. On their own k-mesh, these sums have 0.42 states per eV and atom at the Fermi level.", "The resistivity times λ is 20.7 × 10⁻¹⁶ Ω m² in the ab plane and 28.4 along c, with a harmonic mean of 22.7."]}, "run_times": {"this_property": ["r²SCAN single point with band energies, 2 runs (8 atoms, 384 k-points): 14 s (bands at 65 k-points) and 19 s (bands at 160 k-points) on 4 vCPUs (AMD EPYC).", "r²SCAN single point with band energies, 3 runs (8 atoms, 384 k-points): from 6 s (bands at 369 k-points) to 11 s (bands at 320 k-points) on 16 vCPUs (AMD EPYC), summing to 28 s.", "BoltzTraP2, band interpolation and Boltzmann transport, 3 runs (8 atoms, 7 bands): from 4 s (160 irreducible k-points) to 6 s (369 irreducible k-points) on 4 vCPUs (AMD EPYC), summing to 15 s.", "Together these used 11 vCPU-minutes."]}}